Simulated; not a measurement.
{"formula": "In2O3", "crystal": "In2O3", "space_group": "Ia-3", "property": "how much a point defect lowers the lattice thermal conductivity", "of": {"defect": "W on In's site", "site": "24d (0.2838, 0, 0.25)", "charge": 3, "unpaired_electrons": 0, "guest's_distance_from_that_site_in_r²SCAN_Å": 0.04, "masses_amu": {"W": 183.8, "In": 114.8}, "1e20_per_cm3_as_percent_of_the_atoms": 0.13}, "series": ["Defects on In's site in In2O3, at a charge of +3, as scatterers of heat", "W on In's site in In2O3, at each charge, as a scatterer of heat", "W on In's site in different crystals, at a charge of +3, as a scatterer of heat"], "method": {"programs": "VASP 6.6.1 for the forces, phono3py 4.13 for three-phonon scattering and the Boltzmann equation, FourPhonon 1.3 for four-phonon scattering, and our own scripts for the sum over the three lowest branches, isotope scattering (by Tamura's formula), relaxations, force constants and T-matrix", "steps": ["The defect's spin and starting structure were taken from a separate search of ours in VASP, among several structures. By that search's energies in r²SCAN, set against HSE06's band edges, this is its stable charge for Fermi levels from 0 to 2.01 eV above the valence-band top, in a gap of 2.61 eV.", "It was relaxed in r²SCAN in supercells of 80 and 160 sites, and from r²SCAN's structure in HSE06 and in PBEsol in 80, each at that method's own lattice constants, in a uniform background charge. Its distances and stretching constants are given for the large supercell in r²SCAN, and for the small one in the other two.", "In each of those, force constants were calculated for the guest and its first neighbours, and for any far-moved or spin-bearing atoms and their neighbours, by moves of ±0.02 Å, with symmetry used for equivalent atoms. In r²SCAN's small supercell that was done for the nearest 15 atoms, out to about the second neighbours, and every method takes the outer ones' part from there. HSE06 and PBEsol take the change from the small supercell to the large one from r²SCAN. Further out, to about 9 Å, the change in the force constants comes from the defect's strain and the pure crystal's third-order constants.", "Each phonon's rate of scattering is the T-matrix's, which holds to all orders for one defect in an endless crystal (after Mingo and others, 2010). It's averaged over the defect's orientations, multiplied by the concentration, and added to the phonon's other rates. A rate that is given for a frequency is a weighted mean over the phonons within about 12% of it, each scaled to it as the fourth power (or within about 20% and as the square, for the pure crystal's). So near a sharp resonance it can be far from the rate at that very frequency. Mass and bonds interfere, so their separate parts don't add up to the whole. A resonance here is a frequency at which one scattering channel's phase shift rises through an odd multiple of π/2, where that channel scatters as strongly as it can. It may be sharp or very broad, and is counted only if the shift goes on by at least 0.1π before it falls back. The shifts are found with the crystal's spectrum smoothed over about 0.2% of its highest frequency, so a resonance that needs a sharper feature of that spectrum, such as a flat band's edge, isn't counted. In 200 tests on coarser grids of frequencies and wavevectors, 96% gave the same result within 3%. In the others the lowest resonance moved by up to 60%, or was found on only one grid.", "The pure crystal was relaxed in each method, at 0 K and with no thermal expansion. HSE06's was relaxed in r²SCAN with the hybrid's change in the forces and stress added, as found in a supercell of 80 atoms.", "Its harmonic force constants come from moving each atom by ±0.02 Å, in r²SCAN in a supercell of 160 atoms. HSE06's and PBEsol's are those, plus the method's own difference from r²SCAN in 80 atoms. Each supercell has one k-point, away from Γ, and a cutoff of 420 eV. The dipoles' long-range part has VASP's Born charges in PBEsol, and the electronic permittivity in r²SCAN from our DFT code. It's multiplied by 1.06 in HSE06 and 0.88 in PBEsol, as fitted to their distant force constants.", "Its third- and fourth-order constants were fitted to the forces in small, randomly shaken supercells, in r²SCAN and in PBEsol. HSE06 has no fit of its own. It takes r²SCAN's, with the third order multiplied by 1.03, the ratio of the two methods' cubic forces in one shaken supercell.", "The conductivity is the lattice's alone, with three-phonon, four-phonon and natural isotope scattering, and is a mean over directions unless one is named. Relaxation times were summed over a mesh of 343 wavevectors, except in the three lowest branches, which our own script summed over 6,000 distinct ones that crowd towards Γ. There the three- and four-phonon rates are interpolated, with the three-phonon ones near Γ calculated on meshes two and four times as fine. For longer waves than were calculated, both are taken to fall as the square of the frequency. What the full solution of the Boltzmann equation adds to the relaxation times' result was taken from a mesh of 125 wavevectors, and the tunnelling between branches was added."], "known_error": "This method missed our pass mark against measurements at 300 K. For 11 impurities that give few free carriers, r²SCAN's added thermal resistivity is typically off by a factor of 1.6, either way, where the mark was 1.5. The worst three are off by 2.5 to 3, and the conductivity itself typically by 22%. Of 21 pairs of their samples that differ clearly, 15 are in the right order. A twelfth impurity gave no result. No oxide is in that check. It's much worse for dopants that give free carriers. For five in Si, 3C-SiC and GaN, the measured added resistivity is typically four times r²SCAN's, and can be far more, probably because the carriers' own scattering is left out. So these values aren't those of a crystal with that many free carriers. The change in the force constants is cut off beyond the nearest atoms, in every method alike. Against r²SCAN's own forces for a frozen sound wave, on ten dopants, that put the bonds' part of the scattering off by about 10% in the middle of the acoustic band, and by a typical factor of 1.5 (2.7 at worst) at the lowest frequencies tested, either way. Against published calculations of 12 defects, r²SCAN's added resistivity is within 40% for nine. For three shallow dopants it's about two to four times smaller than theirs, which we haven't explained."}, "results": {"r²SCAN": {"mean_conductivity_at_300_K_without_free_carriers_W_per_m_K": {"pure": 12.9, "1e17 per cm³": 12.9, "1e18 per cm³": 12.8, "1e19 per cm³": 12.5, "1e20 per cm³": 10.2, "1e21 per cm³": 5.67}, "defects_per_cm3_that_lower_it_by": {"a tenth": 3.6e+19, "half": 6.7e+20}, "with_1e20_defects_per_cm3": {"fall_at_300_K_percent": 21, "added_thermal_resistivity_at_300_K_m_K_per_kW": 21, "conductivity_at_300_K_with_part_of_the_scattering_W_per_m_K": {"the change of mass alone": 12.3, "the change of the bonds alone": 10.7}, "other_conductivities_W_per_m_K": {"at 200 K": {"pure": 22.4, "with_defects": 15.5}, "at 400 K": {"pure": 9.29, "with_defects": 7.82}, "at 600 K": {"pure": 6.12, "with_defects": 5.48}, "with boundaries that limit free paths to 20 nm, at 300 K": {"pure": 3.85, "with_defects": 3.19}, "with boundaries that limit free paths to 100 nm, at 300 K": {"pure": 6.41, "with_defects": 4.97}, "with boundaries that limit free paths to 1000 nm, at 300 K": {"pure": 10.1, "with_defects": 7.77}}, "below_which_half_of_the_heat_is_carried_by_relaxation_times_at_300_K": {"frequency_THz": {"pure": 1.6}, "free_path_nm": {"pure": 140}}, "mean_scattering_rates_of_phonons_at_300_K_per_ns": {"0.5 THz": {"by_the_defects": 0.075, "by_their_mass_alone": 0.0058, "by_their_bonds_alone": 0.069, "in_the_pure_crystal": 4.0}, "1 THz": {"by_the_defects": 1.2, "by_their_mass_alone": 0.1, "by_their_bonds_alone": 1.0, "in_the_pure_crystal": 14}, "1.5 THz": {"by_the_defects": 6.3, "by_their_mass_alone": 0.63, "by_their_bonds_alone": 5.0, "in_the_pure_crystal": 30}, "2 THz": {"by_the_defects": 28, "by_their_mass_alone": 2.9, "by_their_bonds_alone": 18, "in_the_pure_crystal": 52}, "3 THz": {"by_the_defects": 120, "by_their_mass_alone": 20, "by_their_bonds_alone": 110, "in_the_pure_crystal": 110}, "4 THz": {"by_the_defects": 120, "by_their_mass_alone": 24, "by_their_bonds_alone": 110, "in_the_pure_crystal": 190}}}, "lowest_resonance": {"frequency_THz": 2.9}, "the_guest's_neighbours": [{"to": "4 O", "distance_Å": 1.88, "stretching_constant_eV_per_Å2": 16.0}, {"to": "2 O", "stretching_constant_eV_per_Å2": 2.1}], "In's_neighbours_in_the_pure_crystal": [{"to": "2 O", "distance_Å": 2.14, "stretching_constant_eV_per_Å2": 6.1}, {"to": "2 O", "distance_Å": 2.21, "stretching_constant_eV_per_Å2": 3.6}, {"to": "2 O", "distance_Å": 2.23, "stretching_constant_eV_per_Å2": 3.3}], "principal_stiffnesses_against_moving_that_atom_alone_eV_per_Å2": {"W": [35.0, 39.8, 46.2], "In in the pure crystal": [12.9, 16.6, 19.3]}}, "HSE06": {"mean_conductivity_at_300_K_without_free_carriers_W_per_m_K": {"pure": 12.3, "1e17 per cm³": 12.3, "1e18 per cm³": 12.2, "1e19 per cm³": 11.8, "1e20 per cm³": 9.59, "1e21 per cm³": 5.3}, "defects_per_cm3_that_lower_it_by": {"a tenth": 3.3e+19, "half": 6.3e+20}, "with_1e20_defects_per_cm3": {"fall_at_300_K_percent": 22, "added_thermal_resistivity_at_300_K_m_K_per_kW": 23, "conductivity_at_300_K_with_part_of_the_scattering_W_per_m_K": {"the change of mass alone": 11.8, "the change of the bonds alone": 10.0}, "other_conductivities_W_per_m_K": {"at 200 K": {"pure": 21.1, "with_defects": 14.4}, "at 400 K": {"pure": 8.93, "with_defects": 7.43}, "at 600 K": {"pure": 5.99, "with_defects": 5.32}, "with boundaries that limit free paths to 20 nm, at 300 K": {"pure": 3.85, "with_defects": 3.15}, "with boundaries that limit free paths to 100 nm, at 300 K": {"pure": 6.29, "with_defects": 4.81}, "with boundaries that limit free paths to 1000 nm, at 300 K": {"pure": 9.77, "with_defects": 7.38}}, "below_which_half_of_the_heat_is_carried_by_relaxation_times_at_300_K": {"frequency_THz": {"pure": 1.6}, "free_path_nm": {"pure": 130}}, "mean_scattering_rates_of_phonons_at_300_K_per_ns": {"0.5 THz": {"by_the_defects": 0.084, "by_their_mass_alone": 0.0054, "by_their_bonds_alone": 0.079, "in_the_pure_crystal": 4.2}, "1 THz": {"by_the_defects": 1.3, "by_their_mass_alone": 0.095, "by_their_bonds_alone": 1.2, "in_the_pure_crystal": 14}, "1.5 THz": {"by_the_defects": 7.1, "by_their_mass_alone": 0.59, "by_their_bonds_alone": 5.9, "in_the_pure_crystal": 32}, "2 THz": {"by_the_defects": 33, "by_their_mass_alone": 2.6, "by_their_bonds_alone": 22, "in_the_pure_crystal": 55}, "3 THz": {"by_the_defects": 140, "by_their_mass_alone": 21, "by_their_bonds_alone": 120, "in_the_pure_crystal": 120}, "4 THz": {"by_the_defects": 130, "by_their_mass_alone": 24, "by_their_bonds_alone": 120, "in_the_pure_crystal": 210}}}, "lowest_resonance": {"frequency_THz": 2.5}, "the_guest's_neighbours": [{"to": "2 O", "distance_Å": 1.86, "stretching_constant_eV_per_Å2": 17.2}, {"to": "2 O", "distance_Å": 1.88, "stretching_constant_eV_per_Å2": 16.4}, {"to": "2 O"}], "In's_neighbours_in_the_pure_crystal": [{"to": "2 O", "distance_Å": 2.13, "stretching_constant_eV_per_Å2": 5.9}, {"to": "2 O", "distance_Å": 2.21, "stretching_constant_eV_per_Å2": 3.4}, {"to": "2 O", "distance_Å": 2.22, "stretching_constant_eV_per_Å2": 3.3}], "principal_stiffnesses_against_moving_that_atom_alone_eV_per_Å2": {"W": [37.0, 42.0, 49.3], "In in the pure crystal": [12.9, 16.7, 19.6]}}, "PBEsol": {"mean_conductivity_at_300_K_without_free_carriers_W_per_m_K": {"pure": 12.2, "1e17 per cm³": 12.2, "1e18 per cm³": 12.2, "1e19 per cm³": 11.8, "1e20 per cm³": 9.55, "1e21 per cm³": 5.26}, "defects_per_cm3_that_lower_it_by": {"a tenth": 3.4e+19, "half": 6.3e+20}, "with_1e20_defects_per_cm3": {"fall_at_300_K_percent": 22, "added_thermal_resistivity_at_300_K_m_K_per_kW": 23, "conductivity_at_300_K_with_part_of_the_scattering_W_per_m_K": {"the change of mass alone": 11.6, "the change of the bonds alone": 9.98}, "other_conductivities_W_per_m_K": {"at 200 K": {"pure": 21.1, "with_defects": 14.5}, "at 400 K": {"pure": 8.81, "with_defects": 7.35}, "at 600 K": {"pure": 5.85, "with_defects": 5.21}, "with boundaries that limit free paths to 20 nm, at 300 K": {"pure": 3.67, "with_defects": 3.02}, "with boundaries that limit free paths to 100 nm, at 300 K": {"pure": 6.1, "with_defects": 4.69}, "with boundaries that limit free paths to 1000 nm, at 300 K": {"pure": 9.62, "with_defects": 7.29}}, "below_which_half_of_the_heat_is_carried_by_relaxation_times_at_300_K": {"frequency_THz": {"pure": 1.5}, "free_path_nm": {"pure": 130}}, "mean_scattering_rates_of_phonons_at_300_K_per_ns": {"0.5 THz": {"by_the_defects": 0.095, "by_their_mass_alone": 0.0063, "by_their_bonds_alone": 0.088, "in_the_pure_crystal": 4.2}, "1 THz": {"by_the_defects": 1.4, "by_their_mass_alone": 0.11, "by_their_bonds_alone": 1.3, "in_the_pure_crystal": 14}, "1.5 THz": {"by_the_defects": 7.8, "by_their_mass_alone": 0.71, "by_their_bonds_alone": 6.2, "in_the_pure_crystal": 31}, "2 THz": {"by_the_defects": 37, "by_their_mass_alone": 3.4, "by_their_bonds_alone": 24, "in_the_pure_crystal": 56}, "3 THz": {"by_the_defects": 130, "by_their_mass_alone": 22, "by_their_bonds_alone": 110, "in_the_pure_crystal": 120}, "4 THz": {"by_the_defects": 120, "by_their_mass_alone": 23, "by_their_bonds_alone": 110, "in_the_pure_crystal": 190}}}, "lowest_resonance": {"frequency_THz": 2.7}, "the_guest's_neighbours": [{"to": "4 O", "distance_Å": 1.88, "stretching_constant_eV_per_Å2": 15.6}, {"to": "2 O", "stretching_constant_eV_per_Å2": 2.3}], "In's_neighbours_in_the_pure_crystal": [{"to": "2 O", "distance_Å": 2.14, "stretching_constant_eV_per_Å2": 5.8}, {"to": "2 O", "distance_Å": 2.21, "stretching_constant_eV_per_Å2": 3.5}, {"to": "2 O", "distance_Å": 2.23, "stretching_constant_eV_per_Å2": 3.3}], "principal_stiffnesses_against_moving_that_atom_alone_eV_per_Å2": {"W": [33.5, 38.2, 45.1], "In in the pure crystal": [12.3, 15.7, 18.3]}}}, "structure": {"host": {"cell_in_Å": {"r²SCAN": {"a": 10.176}, "HSE06": {"a": 10.151}, "PBEsol": {"a": 10.17}}, "sites_in_r²SCAN": [["In", "8a", 0.0, 0.0, 0.0], ["In", "24d", 0.2838, 0.0, 0.25], ["O", "48e", 0.0954, 0.1402, 0.6321]], "starting_structure": "a measured one from the Crystallography Open Database"}, "the_guest's_place_in_r²SCAN_as_fractions_of_the_cell": [0.279, 0.0, 0.25], "nearby_atoms_in_r²SCAN_in_Å_from_the_guest_with_x_along_a_and_y_in_the_plane_of_a_and_b": [["W", 0.0, 0.0, 0.0], ["O", -1.37, 0.84, 0.96], ["O", -1.37, -0.84, -0.97], ["O", 0.59, 1.16, -1.36], ["O", 0.59, -1.16, 1.36], ["O", 1.19, -1.34, -1.11], ["O", 1.19, 1.34, 1.11], ["In", 2.29, -0.04, -2.56], ["In", -0.28, 2.24, 2.59], ["In", 2.29, 0.04, 2.56], ["In", -0.28, -2.24, -2.59], ["In", 2.29, 2.57, -0.31], ["In", 2.28, -2.57, 0.31]]}, "notes": {"on all the methods": ["These values are for this defect alone, spread at random, with no clusters or precipitates. The higher concentrations may be far more than the crystal can dissolve.", "A charged defect comes with free carriers or with other defects that balance its charge, and their own scattering is left out, as is any heat that carriers conduct. For a shallow dopant, the free carriers can scatter more than the dopant does.", "The charge's pull on the ions is included only within the supercell. In 16 tests in r²SCAN, carrying it on to 11 Å by Coulomb's law typically raised the added resistivity by about 10% (from −4 to +21%), so it's probably a little low here, unless other charges screen that pull. The rates at the lowest frequencies typically rose by half, and at most nearly threefold, while some others fell. In 56 more tests it moved the lowest resonance by over 10% in about a tenth, and at most by a factor of two.", "Spin–orbit coupling is left out.", "In r²SCAN, the added resistivity at 1e20 per cm³ changes by 3.2% without the finest mesh of wavevectors, by relaxation times, and by 1.6% if the second neighbours' own force constants come from the strain alone.", "The pure crystal's own force constants and scattering rates were calculated once beforehand, in 3,267 core-hours, which the runs below leave out.", "VASP prints its BRMIX warning once in a charged cell's first, rough run, since that starts from neutral atoms' density. That one is harmless."]}, "run_times": ["r²SCAN relaxation in VASP (80 atoms): 966 s on 16 vCPUs (Intel Xeon).", "r²SCAN force constants in VASP, 3 runs (80 atoms): 1,770 to 3,292 s each on 16 vCPUs (AMD EPYC, Intel Xeon).", "the change in the force constants, and the supercell's stability, 4 runs: 2 to 3 s each on 4 vCPUs (AMD EPYC, Intel Xeon).", "r²SCAN relaxation in VASP (160 atoms): 1,521 s on 32 vCPUs (AMD EPYC).", "r²SCAN force constants in VASP, 7 runs (160 atoms): 1,941 to 4,823 s each on 32 vCPUs (AMD EPYC).", "the T-matrix, and the Boltzmann equation in phono3py, 3 runs: 269 to 320 s each on 16 vCPUs (Intel Xeon).", "the scattering's phase shifts, for any resonances, 3 runs: 74 to 93 s each on 16 vCPUs (AMD EPYC, Intel Xeon).", "HSE06 relaxation in VASP (80 atoms): 1,250 s on 32 vCPUs (Intel Xeon).", "HSE06 force constants in VASP, 7 runs (80 atoms): 1,253 to 2,434 s each on 32 vCPUs (AMD EPYC, Intel Xeon).", "PBEsol relaxation in VASP (80 atoms): 242 s on 16 vCPUs (AMD EPYC).", "PBEsol force constants in VASP (80 atoms): 2,258 s on 16 vCPUs (Intel Xeon)."]}